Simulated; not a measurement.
{"formula": "Mn2Ge", "space_group": "P-62m", "property": "surface energy and work function", "of": {"face": "(1 0 -1 0)", "termination": "Mn, with Ge at 0.37 Å, Mn at 0.78 Å and Mn2Ge at 2.27 Å beneath it as cut"}, "method": {"name": "r²SCAN on a slab", "program": "dft", "known_error": "In our r²SCAN tests on four faces of Fe and Ni, work functions were 0.25 to 1.0 eV too low, and Fe's mean surface energy matched measurement; other magnets' are untested."}, "notes": ["The slab was started in the crystal's magnetic order, and no other was tried at the face.", "The surface stress is rough: in our test on one face of a metal, it went from 0.8 to 1.9 N/m with the mesh and the thickness.", "The moments are sizes, for each element's outermost atoms, however deep those lie. Each is within a sphere whose radius is about 0.4 of its atom's shortest bond, so a change in that bond at the face changes the value by that alone.", "The cut breaks 27.0 Mn–Ge (2.46 to 2.63 Å) and 18.0 Mn–Mn (2.80 Å) bonds per nm², for the two new faces together.", "The slab is bare and stoichiometric. A learned potential (PET-OMat) chose its cut and starting positions, from which r²SCAN relaxed it. A reconstruction may have been missed, and no other thickness was tried.", "The remaining notes are on the crystal's structure and ground state.", "r²SCAN can give a metal moments that are too large, or that the real one lacks, and can choose the wrong order.", "r²SCAN's large moments on Mn made several metals' volumes over 5% too large in our tests."], "values": {"surface_energy_J_per_m2": 1.59, "work_function_eV": 4.17, "tensile_surface_stress_averaged_over_directions_N_per_m": 0.0, "outer_atoms_move_out_from_slab_middle_A": {"Mn": -0.13}, "moment_within_spheres_of_topmost_atoms_μB": {"Mn": 3.74}, "their_moment_within_spheres_in_the_crystal_μB": {"Mn": 3.41}}, "structure": {"cell": {"a": 6.586, "c": 3.379}, "sites": [["Mn", "3f", 0.3984, 0, 0], ["Mn", "3g", 0.7377, 0, 0.5], ["Ge", "1a", 0, 0, 0], ["Ge", "2d", "1/3", "2/3", 0.5]], "relaxed_in": "r²SCAN", "starting_structure": "a calculated one from the Open Quantum Materials Database", "slab": {"atoms": 18, "thickness_A": 11.4, "surface_cell": {"a": 3.38, "b": 6.59, "gamma": 90.0}}}, "ground_state": {"method": "r²SCAN", "program": "dft", "energy_above_hull_meV_per_atom": 4, "magnetic_order": "ferromagnetic"}, "run_times": {"this_property": ["The learned potential PET-OMat, first guess at the structure, which DFT may not use (9 atoms): 8 s on 4 vCPUs (Intel Xeon).", "The learned potential PET-OMat, screening and relaxations of candidate slabs, 3 runs (at most 96 atoms): from 24 s (1 face) to 3.4 min (11 faces) on 16 vCPUs (AMD EPYC), summing to 4.5 min.", "r²SCAN relaxation in a fixed cell, 3 runs (spin-polarised, cell with vacuum): from 49 s (18 atoms, 66 k-points, 4 steps) to 7.0 min (45 atoms, 25 k-points, 5 steps) on 16 vCPUs (Intel Xeon), summing to 10 min.", "r²SCAN single point, 6 runs (spin-polarised): from 31 s (9 atoms, 1,620 k-points) to 4.6 min (45 atoms, 64 k-points, cell with vacuum) on 16 vCPUs (Intel Xeon), summing to 13 min.", "Together these used 7.3 vCPU-hours.", "These runs were for 3 cuts of its faces together."]}}